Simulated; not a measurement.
{"layers_of": "I", "formula": "I", "series": "Only the coverage changes.", "face": "HfSi(210)", "about": "Part of a network of reactions for the thermal atomic layer deposition of HfSi on itself. The slab was cut from the crystal at rev-vdW-DF2's lattice (a = 6.878, b = 3.778, c = 5.234 Å), and is 6.0 Å thick, with its lowest 42% of atoms held and Si outermost. In rev-vdW-DF2 it had the lowest surface energy of 39 endings of 9 low-index faces that aren't polar, each in its smallest cell, at chemical potentials midway between those of the film's equilibria with its two neighbouring solids. In rev-vdW-DF2's tests of this slab with Cl, CO and an adatom, a finer k-mesh than the energies' moved an energy of adsorption by up to 0.004 eV (0.2%), a wider cell (where the site was the same) by 0.009 eV (0.5%), and more held layers by 0.07 eV (4.1%), where the percentages are of those energies' mean size.", "method": "Plane-wave PAW DFT in our DFT code. rev-vdW-DF2 made the structures and vibrations, from starts that learned potentials proposed, and r²SCAN+rVV10, optB88-vdW and RPBE are single points on those structures. optB88-vdW is close kin to rev-vdW-DF2, so their agreement shows little. RPBE has no dispersion, so it binds large fragments too weakly, to the slab and to each other. A star marks what is adsorbed. Energies are electronic, with no zero-point energy unless they say so. PET-MAD ran with D3 dispersion. The slab is Hf24Si24, with its lowest 20 atoms held, in a cell of 1.07 nm² by 22.5 Å, with a dipole correction. Its k-mesh is 2×2 shifted for structures and 3×3 for energies, which are extrapolated from a Gaussian smearing of 0.2 eV. Each energy had a search for lower electronic states. rev-vdW-DF2's also tested for a magnet, and the other methods have spin only where it found one. Each layer is the lowest that was found with every copy whole and touching the slab, and with no atom of the slab over about 1.8 Å from its site. It has to repeat with the cell, so an order that doesn't fit is missed. Copies may not come within bonding distance, of about 1.25 single bonds, except by metal, Si or B atoms, or as bare P. Nothing here tests a layer against breaking up, or against a compound of the film.", "known_errors": ["Against 9 binding energies of H, O and small molecules on Ru, Rh and Ir, derived from measurements, the mean absolute error was 0.33 eV (29% of the mean size) in rev-vdW-DF2, 0.49 (43%) in r²SCAN+rVV10, 0.33 (29%) in optB88-vdW and 0.29 (25%) in RPBE. In rev-vdW-DF2, all of them were too strong. RPBE's error is mostly that of NH₃ and two alkanes, which it binds too weakly or not at all. In rev-vdW-DF2, 7 differences between them of over 0.2 eV (0.61 on average) were 25% off, and 100% had the right sign. So rev-vdW-DF2 missed our pass mark (0.2 eV and 25%, with differences under 50% off and 85% right in sign). Trends between faces are barely tested. No measured case had a halogen, a precursor or a large ligand, or was on Mo or a compound.", "Against the 7 densest layers seen in vacuum on Ru and Rh, the mean absolute error was 0.10 of a layer (17% of the mean size) in rev-vdW-DF2, 0.14 (23%) in r²SCAN+rVV10, 0.10 (17%) in optB88-vdW and 0.08 (14%) in RPBE. Ours end where one more molecule binds by under 30 kT, partly at assumed temperatures, and Cl's and Br's were 56% and 31% too dense in rev-vdW-DF2, though slow sticking may limit the measured ones. Against 2 measured falls of binding with coverage on Ru, the mean absolute error was 0.18 eV (41% of the mean size) in rev-vdW-DF2, 0.15 (34%) in r²SCAN+rVV10, 0.18 (40%) in optB88-vdW and 0.07 (16%) in RPBE. So rev-vdW-DF2 met our pass mark (20% in the layers, and 0.2 eV and 50% in the falls). No measured case was of a large ligand, or on Mo or a compound.", "For 42 random fragments and faces, a search twice as long from another seed differed by 0.010 eV a copy on average over 216 counts (4% of their mean change with coverage), and 0.24 at worst, where no atom of the slab had moved by over 0.8 Å. Where one had, it was 0.037 eV a copy on average over 69 counts (11% of their mean change with coverage), and 0.23 at worst.", "In 54 random cases with no spin in the narrower cells, VASP's r²SCAN+rVV10 gave the changes in a copy's mean energy with coverage within 0.011 eV of this program's on average (2.4% of their mean size), and 0.05 eV at worst."], "search": "At each count the learned potential PET-MAD began 64 to 80 relaxations, of ordered and random arrangements and of changes to the lowest. Another learned potential also ranked the lowest, with short anneals. DFT relaxed up to 5 of each count, and a lower one may exist.", "reaction": "½ I2(g) → I*", "how_to_read": "A further copy's energy is the mean for those added since the row before. Structures have z from the clean slab's highest atom. Only the last listed copy vibrates, with everything else still, and it needn't be a typical one.", "clean_face_in_rev-vdW-DF2": {"sides_Å": [[11.48, 0.0], [-4.77, 9.32]], "repeats_of_its_smallest_cell": 2, "work_function_eV": 4.4, "highest_atoms_Å": "Si 4.94 3.32 -0.71; Si 2.56 7.98 -0.71; Si -0.15 2.08 -0.71; Si -2.54 6.73 -0.71; Hf 2.24 3.33 -0.88; Hf -0.15 7.99 -0.88; Hf 7.37 4.53 -0.87; Hf 4.98 9.19 -0.87; Hf 4.35 5.90 -0.44; Hf 6.74 1.24 -0.44; Hf -0.80 4.75 -0.43; Hf 1.59 0.09 -0.43; Si 1.60 5.85 -0.01; Si 3.99 1.19 -0.01; Si 6.65 7.20 0.00; Si 9.04 2.55 0.00"}, "layers": [{"copies": 1, "per_nm²": 0.9, "each_further_copy_eV": {"rev-vdW-DF2": -1.82, "r²SCAN+rVV10": -1.94, "optB88-vdW": -1.88, "RPBE": -1.48, "range": "0.46 eV, 26% of their mean size (0.12 eV without RPBE)", "signs": "agree"}, "in_rev-vdW-DF2": {"copies_by_their_bonds": {"I to 1 Hf": 1}, "bonds_to_the_slab_Å": {"I–Hf": "2.77"}, "mean_bader_charge_e": -0.52, "work_function_eV": 4.9, "largest_move_of_a_slab_atom_Å": 0.25, "the_last_copy's_wavenumbers_cm-1": "23 31 129", "structure_Å": "I -1.06 5.01 2.56"}}, {"copies": 2, "per_nm²": 1.9, "each_further_copy_eV": {"rev-vdW-DF2": -1.83, "r²SCAN+rVV10": -1.93, "optB88-vdW": -1.89, "RPBE": -1.43, "range": "0.50 eV, 28% of their mean size (0.10 eV without RPBE)", "signs": "agree"}, "mean_of_all_copies_eV": {"rev-vdW-DF2": -1.82, "r²SCAN+rVV10": -1.94, "optB88-vdW": -1.88, "RPBE": -1.46}, "in_rev-vdW-DF2": {"copies_by_their_bonds": {"I to 1 Hf": 2}, "bonds_to_the_slab_Å": {"I–Hf": "2.75"}, "to_the_nearest_other_copy_Å": "5.23", "mean_bader_charge_e": -0.48, "work_function_eV": 5.19, "largest_move_of_a_slab_atom_Å": 0.25, "the_last_copy's_wavenumbers_cm-1": "21 31 132", "structure_Å": "I 1.34 0.32 2.54; I -1.04 4.97 2.54"}}, {"copies": 3, "per_nm²": 2.8, "each_further_copy_eV": {"rev-vdW-DF2": -1.82, "r²SCAN+rVV10": -1.89, "optB88-vdW": -1.73, "RPBE": -1.0, "range": "0.89 eV, 55% of their mean size (0.16 eV without RPBE)", "signs": "agree"}, "mean_of_all_copies_eV": {"rev-vdW-DF2": -1.82, "r²SCAN+rVV10": -1.92, "optB88-vdW": -1.83, "RPBE": -1.3}, "in_rev-vdW-DF2": {"copies_by_their_bonds": {"I to 2 Hf": 3}, "bonds_to_the_slab_Å": {"I–Hf": "2.94 to 3.16"}, "to_the_nearest_other_copy_Å": "5.07 to 5.19", "mean_bader_charge_e": -0.5, "work_function_eV": 4.74, "largest_move_of_a_slab_atom_Å": 0.23, "the_last_copy's_wavenumbers_cm-1": "38 52 108", "structure_Å": "I -0.61 6.64 1.99; I 8.39 0.34 1.98; I 6.07 5.00 1.95"}}, {"copies": 4, "per_nm²": 3.7, "each_further_copy_eV": {"rev-vdW-DF2": -1.88, "r²SCAN+rVV10": -1.98, "optB88-vdW": -1.89, "RPBE": -1.31, "range": "0.67 eV, 38% of their mean size (0.10 eV without RPBE)", "signs": "agree"}, "mean_of_all_copies_eV": {"rev-vdW-DF2": -1.83, "r²SCAN+rVV10": -1.93, "optB88-vdW": -1.84, "RPBE": -1.3}, "in_rev-vdW-DF2": {"copies_by_their_bonds": {"I to 2 Hf": 4}, "bonds_to_the_slab_Å": {"I–Hf": "2.95 to 3.11"}, "to_the_nearest_other_copy_Å": "5.15", "mean_bader_charge_e": -0.49, "work_function_eV": 4.77, "largest_move_of_a_slab_atom_Å": 0.23, "the_last_copy's_wavenumbers_cm-1": "38 51 108", "structure_Å": "I -0.53 6.64 1.97; I 1.86 1.98 1.97; I 8.45 0.36 1.96; I 6.06 5.02 1.96"}}, {"copies": 5, "per_nm²": 4.7, "each_further_copy_eV": {"rev-vdW-DF2": -1.43, "r²SCAN+rVV10": -1.5, "optB88-vdW": -1.5, "RPBE": -0.95, "range": "0.55 eV, 41% of their mean size (0.07 eV without RPBE)", "signs": "agree"}, "mean_of_all_copies_eV": {"rev-vdW-DF2": -1.75, "r²SCAN+rVV10": -1.85, "optB88-vdW": -1.78, "RPBE": -1.23}, "in_rev-vdW-DF2": {"copies_by_their_bonds": {"I to 2 Hf": 2, "I to 1 Hf": 2, "I to 2 Hf and 1 Si": 1}, "bonds_to_the_slab_Å": {"I–Hf": "2.76 to 3.10", "I–Si": "2.71"}, "to_the_nearest_other_copy_Å": "3.74 to 4.68", "mean_bader_charge_e": -0.46, "work_function_eV": 5.13, "largest_move_of_a_slab_atom_Å": 0.24, "the_last_copy_is_bonded": "I to 2 Hf and 1 Si", "the_last_copy's_wavenumbers_cm-1": "63 77 114", "structure_Å": "I 0.71 8.91 1.96; I 1.44 0.33 2.54; I -0.83 4.88 2.54; I 6.00 4.90 1.96; I 8.99 0.88 1.84"}}, {"copies": 6, "per_nm²": 5.6, "each_further_copy_eV": {"rev-vdW-DF2": -1.55, "r²SCAN+rVV10": -1.57, "optB88-vdW": -1.56, "RPBE": -0.78, "range": "0.79 eV, 58% of their mean size (0.02 eV without RPBE)", "signs": "agree"}, "mean_of_all_copies_eV": {"rev-vdW-DF2": -1.72, "r²SCAN+rVV10": -1.8, "optB88-vdW": -1.74, "RPBE": -1.16}, "in_rev-vdW-DF2": {"copies_by_their_bonds": {"I to 2 Hf and 1 Si": 2, "I to 2 Hf": 2, "I to 1 Hf": 2}, "bonds_to_the_slab_Å": {"I–Hf": "2.74 to 3.04", "I–Si": "3.03"}, "to_the_nearest_other_copy_Å": "3.86 to 4.05", "mean_bader_charge_e": -0.44, "work_function_eV": 5.2, "largest_move_of_a_slab_atom_Å": 0.25, "the_last_copy_is_bonded": "I to 1 Hf", "the_last_copy's_wavenumbers_cm-1": "27 47 131", "structure_Å": "I 7.00 3.27 1.90; I 3.26 4.20 1.95; I 0.87 8.86 1.95; I 1.57 0.22 2.53; I 4.62 7.92 1.90; I 10.67 4.87 2.53"}}, {"copies": 7, "per_nm²": 6.5, "each_further_copy_eV": {"rev-vdW-DF2": -1.23, "r²SCAN+rVV10": -1.3, "optB88-vdW": -1.21, "RPBE": -0.51, "range": "0.79 eV, 74% of their mean size (0.09 eV without RPBE)", "signs": "agree"}, "mean_of_all_copies_eV": {"rev-vdW-DF2": -1.65, "r²SCAN+rVV10": -1.73, "optB88-vdW": -1.66, "RPBE": -1.07}, "in_rev-vdW-DF2": {"copies_by_their_bonds": {"I to 2 Hf": 2, "I to 2 Hf and 1 Si": 2, "I to 1 Hf": 2, "I to 1 Hf and 1 Si": 1}, "bonds_to_the_slab_Å": {"I–Hf": "2.77 to 3.10", "I–Si": "2.71 to 2.85"}, "to_the_nearest_other_copy_Å": "3.76 to 4.17", "mean_bader_charge_e": -0.43, "work_function_eV": 5.07, "largest_move_of_a_slab_atom_Å": 0.31, "the_last_copy_is_bonded": "I to 2 Hf and 1 Si", "the_last_copy's_wavenumbers_cm-1": "55 79 113", "structure_Å": "I 4.16 8.21 1.89; I -1.22 3.48 2.39; I 6.74 5.48 1.80; I 6.39 1.69 2.55; I 1.65 0.16 2.52; I 3.15 4.14 2.01; I 0.12 6.95 1.81"}}, {"copies": 8, "per_nm²": 7.5, "each_further_copy_eV": {"rev-vdW-DF2": 0.16, "r²SCAN+rVV10": 0.22, "optB88-vdW": 0.2, "RPBE": 0.86, "range": "0.70 eV, 194% of their mean size (0.06 eV without RPBE)", "signs": "agree"}, "mean_of_all_copies_eV": {"rev-vdW-DF2": -1.42, "r²SCAN+rVV10": -1.48, "optB88-vdW": -1.43, "RPBE": -0.83}, "in_rev-vdW-DF2": {"copies_by_their_bonds": {"I to 2 Hf and 1 Si": 3, "I to 1 Hf": 3, "I to 3 Hf": 1, "I to 1 Hf and 1 Si": 1}, "bonds_to_the_slab_Å": {"I–Hf": "2.82 to 3.42", "I–Si": "2.74 to 2.84"}, "to_the_nearest_other_copy_Å": "3.36 to 3.75", "mean_bader_charge_e": -0.4, "work_function_eV": 5.19, "largest_move_of_a_slab_atom_Å": 0.48, "the_last_copy_is_bonded": "I to 1 Hf and 1 Si", "the_last_copy's_wavenumbers_cm-1": "53 60 104", "structure_Å": "I 9.03 0.71 1.79; I 6.73 5.29 1.73; I 0.21 7.03 1.76; I 1.36 2.92 1.85; I -2.91 8.67 2.59; I -1.75 4.33 2.91; I 3.65 6.50 2.61; I 5.47 1.69 2.37"}}, {"copies": 9, "per_nm²": 8.4, "each_further_copy_eV": {"rev-vdW-DF2": 0.35, "r²SCAN+rVV10": 0.41, "optB88-vdW": 0.46, "RPBE": 1.31, "range": "0.96 eV, 152% of their mean size (0.11 eV without RPBE)", "signs": "agree"}, "mean_of_all_copies_eV": {"rev-vdW-DF2": -1.23, "r²SCAN+rVV10": -1.27, "optB88-vdW": -1.22, "RPBE": -0.59}, "in_rev-vdW-DF2": {"copies_by_their_bonds": {"I to 2 Hf and 1 Si": 2, "I to 2 Hf": 2, "I to 1 Hf": 2, "I to 1 Hf and 1 Si": 2, "I to 3 Hf and 1 Si": 1}, "bonds_to_the_slab_Å": {"I–Hf": "2.83 to 3.53", "I–Si": "2.68 to 2.89"}, "to_the_nearest_other_copy_Å": "3.36 to 3.60", "mean_bader_charge_e": -0.39, "work_function_eV": 4.96, "largest_move_of_a_slab_atom_Å": 0.43, "the_last_copy_is_bonded": "I to 3 Hf and 1 Si", "the_last_copy's_wavenumbers_cm-1": "86 98 117", "structure_Å": "I 9.10 0.71 1.75; I 3.39 3.73 1.87; I -0.46 4.02 2.54; I 1.31 0.73 2.53; I 5.32 0.56 2.12; I 5.85 6.79 2.59; I 2.30 6.87 2.41; I 7.08 3.69 1.89; I -1.60 7.14 1.64"}}], "denser_layers": "With 10 copies PET-MAD's relaxations left no such layer: two copies came within bonding distance (64 starts). DFT didn't try that count. So the last row is where the search ended, and a real layer may saturate before or after it.", "lower_structures": ["In rev-vdW-DF2, with 9 in the cell, a start in which two copies came within bonding distance ended 0.60 eV a cell lower, so that layer is at best metastable."], "whether_the_methods_agree_on_further_copies": {"margin_eV": 0.05, "on_each_member's_sign": {"agree": 9, "disagree": 0}, "on_each_pair's_order": {"agree": 29, "disagree": 3, "too_close_to_tell": 4}}, "run_times": ["a search for a fragment's layers with the learned potential PET-MAD (58 atoms): 843 s on 16 vCPUs (Intel Xeon).", "anneals by molecular dynamics, and relaxations with a learned potential, and not DFT, 9 runs (49 to 57 atoms): 49 to 126 s each on one shared H100.", "relaxations with a learned potential, and not DFT, 9 runs (49 to 57 atoms): 1 s each on one shared H100.", "rev-vdW-DF2 relaxation of a slab in our DFT code, 39 runs (48 to 57 atoms): 27 to 288 s each on 16 vCPUs (AMD EPYC, Intel Xeon).", "rev-vdW-DF2 single point on a slab in our DFT code, with a search for lower electronic states, 11 runs (48 to 57 atoms): 25 to 626 s each on 16 vCPUs (AMD EPYC, Intel Xeon).", "r²SCAN+rVV10 single point on a slab in our DFT code, with a search for lower electronic states, 10 runs (48 to 57 atoms): 90 to 220 s each on 16 vCPUs (AMD EPYC, Intel Xeon).", "optB88-vdW single point on a slab in our DFT code, with a search for lower electronic states, 10 runs (48 to 57 atoms): 27 to 101 s each on 16 vCPUs (AMD EPYC, Intel Xeon).", "RPBE single point on a slab in our DFT code, with a search for lower electronic states, 10 runs (48 to 57 atoms): 24 to 190 s each on 16 vCPUs (AMD EPYC, Intel Xeon).", "rev-vdW-DF2 force constants of an adsorbate by finite differences in our DFT code, 9 runs (49 to 57 atoms): 57 to 261 s each on 16 vCPUs (AMD EPYC, Intel Xeon)."]}